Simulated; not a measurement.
{"material": "amorphous SiO₂/largely crystalline HfO₂ with an oxide layer of 75% Ta and 25% In", "family": "dipole layers between amorphous silica and largely crystalline hafnia", "design": {"dopant": "In", "codopant": "Ta", "share": 75}, "added_cations_1e14_per_cm2": {"In": 1.81, "Ta": 5.44}, "method": "Learned potentials made this structure. NEP89 quenched the two films, and PET-MAD relaxed them, and then, with every mass set to 25 u, melted the middle of the stack at 5000 K, held it at 3200 K for 4.5 ps, cooled it to 1400 K in 9 ps and then to 100 K, and relaxed it. r²SCAN at 500 eV (PAW, Γ point, dipole correction) then relaxed it for up to 12 steps, towards 0.12 eV/Å. Atoms tagged 0 stayed where the potentials put them, and those tagged 2 moved as one body. The undoped stacks' and crystalline oxides' values were calculated beforehand in the DFT code, with the same PAW files. A threshold shift is the vacuum step of a blank, which is the same stack with a layer of HfO₂, less this stack's.", "check_against_measurements": "This method missed its check: for six elements, differences between mean shifts were 0.32 V off, where 0.25 was allowed and predicting no change gives 0.44. That supports a large change's direction, and not its size. The other quantities are unchecked. No measured shift was compared for In.", "limits": "There is no silicon channel, gate metal or fixed charge, and the layer was put at the interface by hand. The potentials have no explicit long-range electrostatics. PET-MAD's energies favour large dipoles more than r²SCAN's do, so it probably exaggerates differences between layers. The slab's free faces can set its gap. The melt's height is fixed by an assumed volume for each oxide, which the added thickness mostly repeats.", "note": "This is one small glass. Its step scatters from glass to glass by 0.6 to 1.2 V, depending on the layer, so only the mean of many is a prediction. A state's shares are as the DFT code divides it among the atoms, and another division would give other shares.", "zero_of_the_shifts": "The blank only adds HfO₂ to HfO₂, which should shift nothing, yet its vacuum step lies 0.26 ± 0.05 V from that of the stack with no layer, for an unknown cause. So the zero of these shifts is unsure by about that much, and those from the blank were mostly more negative than the measured ones. This layer's mean shift is negative from the blank and positive from the stack with no layer, so the calculation doesn't show which way it moves a threshold.", "threshold_shift_of_all_cells_V": {"mean": -0.148, "standard_error": 0.063, "cells": 125, "mean_from_the_stack_with_no_layer": 0.108}, "left_out_of_the_mean_because": "the gap was under 0.2 eV", "r2SCAN": {"vacuum_step_hafnia_less_silica_eV": -3.63, "slab_gap_eV": 0.029, "highest_filled_state_shares": {"O": 0.96, "Si": 0.04, "Hf": 0.0, "Ta": 0.0, "In": 0.0}, "lowest_empty_state_shares": {"O": 0.46, "Si": 0.02, "Hf": 0.04, "Ta": 0.09, "In": 0.4}, "threshold_shift_V": 2.022, "largest_force_left_eV_per_angstrom": 0.26, "dopants": {"In": {"effective_coordination_number": 3.4, "oxygen_bond_angstrom": 2.026, "share_of_its_oxygens_on_Si": 0.29, "share_of_its_oxygens_on_Hf": 0.43}, "Ta": {"effective_coordination_number": 4.97, "oxygen_bond_angstrom": 1.931, "share_of_its_oxygens_on_Si": 0.14, "share_of_its_oxygens_on_Hf": 0.68}}, "Si_O_Si_bridges": 44, "oxygens_on_one_Si": 8, "O_O_bonds": 0}, "structure_from_the_learned_potentials": {"cell_angstrom": [10.5, 10.5, 29.0], "elements": "O O O Si O Si O Si O O O Si Si O Si O Si O O Si O O O Si Si O O O Si Si O Si O Si O Si O Si O Si O O Si O Si O O O O Si O O O O O O O O O O Si O Si O Si O O O O O Si O Hf Hf O Hf O O O O O O Hf O Hf Hf O Hf O Hf O O O O O Hf Hf Hf O O Hf O Hf O O O O Hf Hf O O O Hf O O O Hf O O Hf O O O Hf O O O O O O Hf O Hf O O O Hf O O Hf O O Hf O O O Ta O O O O O O O In O Ta O O O In Ta O O O O Ta O Ta Ta", "tags": "11101001101000111110100100000011100101010110010010110101001111001000111022211212212212111122111211121212112121212212112221222121211121221212122111111111111111111111111111", "positions_angstrom": [[2.734, 6.09, 9.841], [3.308, 1.94, 11.461], [4.58, 0.348, 9.657], [3.048, 6.274, 8.238], [5.65, 5.641, 9.483], [3.704, 4.766, 5.772], [3.866, 1.414, 7.283], [4.263, 0.636, 11.235], [9.134, 8.827, 12.885], [5.513, 8.206, 5.158], [5.262, 9.325, 18.727], [8.765, 9.824, 6.09], [5.03, 0.634, 8.1], [2.208, 0.648, 5.334], [2.711, 8.786, 12.786], [5.505, 1.148, 12.155], [5.645, 7.106, 8.77], [8.108, 1.368, 12.086], [8.56, 1.489, 9.558], [8.962, 6.721, 6.282], [4.843, 7.191, 11.477], [8.94, 5.704, 7.561], [10.147, 10.12, 5.246], [3.464, 6.313, 11.279], [7.987, 1.631, 8.077], [7.657, 6.452, 5.311], [0.04, 3.918, 8.719], [5.44, 9.821, 7.208], [5.764, 9.775, 5.601], [8.961, 4.293, 8.358], [10.305, 0.524, 13.871], [6.869, 0.405, 12.573], [10.402, 2.574, 11.013], [3.611, 1.467, 5.682], [2.461, 5.691, 5.17], [6.26, 7.987, 11.401], [8.666, 0.412, 7.28], [6.382, 4.423, 10.258], [1.766, 6.825, 7.416], [9.278, 1.401, 10.95], [6.324, 6.992, 7.355], [7.877, 4.277, 9.585], [3.638, 3.389, 10.795], [6.371, 1.542, 8.15], [6.106, 6.777, 5.75], [6.784, 4.591, 11.795], [8.414, 3.063, 7.428], [5.112, 5.533, 5.346], [1.176, 9.193, 12.712], [1.471, 6.856, 5.807], [6.547, 7.994, 9.799], [10.109, 0.046, 11.207], [4.819, 0.511, 5.006], [3.654, 4.747, 11.767], [8.879, 8.308, 6.687], [5.14, 3.319, 10.145], [3.632, 4.993, 7.393], [3.628, 3.132, 5.36], [2.572, 7.232, 12.272], [0.667, 4.885, 11.298], [10.291, 9.909, 12.661], [6.616, 9.503, 11.776], [1.202, 9.896, 5.752], [1.726, 8.403, 5.273], [8.426, 7.519, 13.447], [1.096, 9.805, 7.357], [4.09, 7.516, 8.436], [7.354, 10.024, 5.274], [9.331, 6.172, 13.16], [2.311, 3.468, 9.835], [0.749, 3.674, 10.152], [10.402, 6.494, 5.54], [4.09, 9.246, 23.56], [9.346, 9.241, 23.572], [5.236, 0.493, 23.994], [3.307, 9.264, 19.899], [4.479, 5.681, 18.332], [0.31, 2.241, 22.176], [10.056, 6.046, 19.579], [5.562, 5.745, 22.175], [5.232, 3.996, 23.989], [1.709, 7.485, 20.247], [4.085, 5.742, 23.56], [8.092, 2.241, 21.989], [3.962, 2.754, 15.781], [1.427, 0.493, 22.458], [7.09, 10.482, 17.575], [0.49, 7.463, 18.423], [4.103, 3.985, 20.21], [8.148, 5.7, 19.886], [0.313, 9.243, 22.177], [8.087, 5.744, 21.988], [1.656, 0.472, 20.279], [0.62, 4.108, 16.543], [1.794, 5.701, 18.217], [1.422, 7.492, 22.454], [5.53, 4.027, 18.791], [2.843, 2.332, 19.805], [7.224, 7.497, 20.258], [2.796, 0.498, 23.933], [0.505, 0.319, 18.542], [10.489, 7.487, 23.987], [3.073, 5.83, 19.901], [5.232, 7.493, 23.991], [9.731, 8.972, 18.741], [6.891, 0.388, 20.356], [8.05, 0.493, 23.951], [2.546, 9.296, 16.207], [4.087, 2.242, 23.562], [5.698, 1.751, 16.239], [2.835, 5.739, 21.971], [7.72, 4.952, 15.173], [1.423, 3.991, 22.455], [2.841, 9.254, 21.972], [7.292, 7.912, 17.755], [5.567, 9.246, 22.18], [7.956, 2.123, 19.933], [7.086, 0.094, 14.119], [2.792, 3.994, 23.928], [9.344, 2.238, 23.572], [0.307, 5.74, 22.172], [6.499, 2.269, 18.57], [8.047, 7.494, 23.945], [6.678, 3.994, 22.471], [10.489, 3.99, 23.99], [0.889, 0.203, 16.443], [2.84, 2.241, 21.971], [1.576, 4.066, 20.279], [2.793, 7.495, 23.923], [9.325, 1.939, 16.265], [7.737, 9.32, 19.27], [9.125, 3.688, 19.363], [9.341, 5.739, 23.571], [2.192, 2.138, 15.081], [8.046, 3.992, 23.945], [8.096, 9.251, 21.99], [0.353, 4.163, 18.621], [10.493, 0.49, 23.992], [7.104, 5.31, 18.16], [6.682, 0.494, 22.475], [5.876, 6.606, 16.231], [5.566, 2.243, 22.181], [6.677, 7.494, 22.472], [9.61, 6.351, 17.154], [9.238, 0.809, 19.266], [1.378, 7.496, 16.425], [0.347, 1.744, 15.171], [3.103, 8.966, 14.34], [3.789, 0.276, 16.842], [7.087, 7.18, 12.588], [4.118, 0.733, 19.66], [1.22, 2.267, 18.479], [10.345, 3.269, 13.892], [8.215, 7.665, 15.019], [7.574, 1.003, 15.813], [1.42, 5.612, 14.218], [7.838, 6.374, 16.413], [3.339, 4.722, 16.078], [3.898, 8.055, 16.969], [4.256, 7.484, 19.905], [6.316, 4.709, 13.702], [5.278, 0.721, 17.978], [4.053, 2.705, 17.976], [1.903, 9.222, 18.372], [3.589, 9.777, 11.842], [4.899, 3.471, 14.283], [0.159, 4.896, 13.095], [6.848, 4.063, 20.4], [1.738, 5.553, 16.14], [5.337, 7.401, 17.878]]}, "structure_after_r2SCAN": {"cell_angstrom": [10.5, 10.5, 29.0], "elements": "O O O Si O Si O Si O O O Si Si O Si O Si O O Si O O O Si Si O O O Si Si O Si O Si O Si O Si O Si O O Si O Si O O O O Si O O O O O O O O O O Si O Si O Si O O O O O Si O Hf Hf O Hf O O O O O O Hf O Hf Hf O Hf O Hf O O O O O Hf Hf Hf O O Hf O Hf O O O O Hf Hf O O O Hf O O O Hf O O Hf O O O Hf O O O O O O Hf O Hf O O O Hf O O Hf O O Hf O O O Ta O O O O O O O In O Ta O O O In Ta O O O O Ta O Ta Ta", "tags": "11101001101000111110100100000011100101010110010010110101001111001000111022211212212212111122111211121212112121212212112221222121211121221212122111111111111111111111111111", "positions_angstrom": [[2.792, 6.057, 9.857], [3.401, 1.932, 11.476], [4.585, 0.324, 9.651], [3.048, 6.274, 8.238], [5.746, 5.721, 9.559], [3.704, 4.766, 5.772], [3.866, 1.414, 7.283], [4.357, 0.634, 11.225], [9.595, 8.209, 12.84], [5.513, 8.206, 5.158], [4.929, 9.118, 18.654], [8.765, 9.824, 6.09], [5.03, 0.634, 8.1], [2.208, 0.648, 5.334], [2.712, 8.794, 12.62], [5.664, 1.17, 12.033], [5.64, 7.143, 8.75], [8.226, 1.36, 12.15], [8.464, 1.539, 9.593], [8.962, 6.721, 6.282], [4.924, 7.19, 11.493], [8.94, 5.704, 7.561], [10.147, 10.12, 5.246], [3.555, 6.29, 11.278], [7.987, 1.631, 8.077], [7.657, 6.452, 5.311], [0.04, 3.918, 8.719], [5.44, 9.821, 7.208], [5.764, 9.775, 5.601], [8.961, 4.293, 8.358], [10.319, 0.034, 13.669], [6.961, 0.39, 12.56], [10.565, 2.239, 10.895], [3.611, 1.467, 5.682], [2.461, 5.691, 5.17], [6.34, 7.994, 11.288], [8.666, 0.412, 7.28], [6.411, 4.416, 10.257], [1.766, 6.825, 7.416], [9.268, 1.233, 10.899], [6.324, 6.992, 7.355], [7.911, 4.294, 9.607], [3.684, 3.366, 10.748], [6.371, 1.542, 8.15], [6.106, 6.777, 5.75], [6.774, 4.385, 11.819], [8.414, 3.063, 7.428], [5.112, 5.533, 5.346], [1.345, 9.278, 11.948], [1.471, 6.856, 5.807], [6.46, 8.183, 9.692], [9.726, -0.308, 11.035], [4.819, 0.511, 5.006], [3.716, 4.708, 11.761], [8.879, 8.308, 6.687], [5.146, 3.354, 10.037], [3.632, 4.993, 7.393], [3.628, 3.132, 5.36], [2.678, 7.185, 12.315], [0.619, 4.639, 11.285], [10.349, 9.536, 12.349], [6.773, 9.429, 11.877], [1.202, 9.896, 5.752], [1.726, 8.403, 5.273], [8.478, 7.134, 13.229], [1.096, 9.805, 7.357], [4.09, 7.516, 8.436], [7.354, 10.024, 5.274], [9.166, 5.639, 13.216], [2.355, 3.397, 9.796], [0.779, 3.491, 10.084], [10.402, 6.494, 5.54], [3.875, 9.038, 23.502], [9.132, 9.033, 23.514], [5.022, 0.284, 23.936], [3.031, 9.045, 19.842], [4.225, 5.49, 18.282], [0.096, 2.033, 22.118], [9.856, 5.789, 19.491], [5.347, 5.536, 22.117], [5.018, 3.787, 23.931], [1.482, 7.289, 20.21], [3.871, 5.534, 23.502], [7.878, 2.033, 21.931], [3.686, 2.418, 15.741], [1.213, 0.284, 22.4], [6.826, 10.296, 17.579], [0.213, 7.242, 18.309], [3.879, 3.792, 20.165], [7.924, 5.494, 19.785], [0.098, 9.034, 22.119], [7.873, 5.536, 21.93], [1.413, 0.256, 20.222], [0.345, 4.064, 16.496], [1.579, 5.51, 18.17], [1.208, 7.283, 22.396], [5.289, 3.841, 18.73], [2.618, 2.134, 19.744], [7.024, 7.292, 20.204], [2.582, 0.289, 23.875], [0.265, 0.108, 18.478], [10.275, 7.279, 23.929], [2.829, 5.633, 19.839], [5.017, 7.285, 23.933], [9.512, 8.775, 18.765], [6.67, 0.171, 20.304], [7.836, 0.285, 23.893], [2.279, 9.098, 16.142], [3.872, 2.034, 23.504], [5.487, 1.596, 16.282], [2.621, 5.531, 21.913], [7.388, 4.612, 15.248], [1.209, 3.782, 22.397], [2.626, 9.045, 21.914], [6.98, 7.765, 17.698], [5.353, 9.037, 22.122], [7.724, 1.924, 19.877], [7.087, 0.101, 14.121], [2.578, 3.786, 23.87], [9.13, 2.03, 23.514], [0.093, 5.532, 22.114], [6.24, 2.064, 18.575], [7.832, 7.285, 23.887], [6.463, 3.785, 22.413], [10.275, 3.781, 23.932], [0.616, -0.132, 16.415], [2.625, 2.032, 21.913], [1.347, 3.847, 20.23], [2.579, 7.286, 23.865], [9.224, 1.662, 16.177], [7.529, 9.106, 19.21], [8.868, 3.477, 19.226], [9.127, 5.531, 23.513], [1.922, 1.778, 15.065], [7.832, 3.784, 23.887], [7.882, 9.042, 21.932], [0.133, 3.946, 18.554], [10.279, 0.282, 23.934], [6.829, 5.146, 18.106], [6.467, 0.286, 22.417], [5.603, 6.448, 16.148], [5.352, 2.035, 22.123], [6.462, 7.286, 22.414], [9.228, 6.349, 17.128], [8.996, 0.635, 19.165], [1.146, 7.255, 16.34], [0.132, 1.312, 14.978], [2.643, 9.01, 14.231], [3.557, 0.107, 16.76], [7.366, 7.015, 12.089], [3.882, 0.514, 19.657], [1.01, 2.054, 18.405], [10.241, 2.854, 13.798], [7.941, 7.328, 14.735], [7.364, 0.927, 15.886], [1.346, 5.286, 14.15], [7.523, 6.185, 16.24], [3.164, 4.378, 16.091], [3.632, 7.827, 16.859], [4.027, 7.277, 19.863], [5.99, 4.311, 13.646], [5.014, 0.513, 17.975], [3.813, 2.462, 17.984], [1.665, 8.995, 18.311], [3.844, 9.766, 11.966], [4.577, 3.011, 14.183], [0.085, 4.506, 13.052], [6.624, 3.875, 20.339], [1.612, 5.337, 16.07], [5.066, 7.22, 17.819]]}, "run_times": ["melt and quench of 2 cells with the learned potential PET-MAD, 64 runs (170 atoms): 2,376 to 5,275 s each on 4 vCPUs (AMD EPYC, Intel Xeon).", "r²SCAN relaxation, 128 runs (170 atoms): 103 to 959 s each on 16 vCPUs (AMD EPYC, Intel Xeon).", "HSE06 single point, 4 runs (170 atoms): 453 to 756 s each on 16 vCPUs (AMD EPYC, Intel Xeon)."]}